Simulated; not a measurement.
{"title": "SiH₂Cl₂(g) + H* → SiH₂Cl* + HCl(g), at a surface Ge atom on H-covered Ge(001)-2×1", "sort": "exchange with a surface group", "process": "epitaxy on Ge from the vapour, or its doping, pretreatment or contamination", "equation": "SiH₂Cl₂(g) + H* → SiH₂Cl* + HCl(g)", "surface": "H-covered Ge(001)-2×1: rows of dimers, eight to a cell. Each dangling bond bears H. The site is a surface Ge atom. In the equation, * marks a group on the surface.", "molecules": ["dichlorosilane"], "series": [{"series": "exchange with a surface group, as the crystal changes (reaction: SiH₂Cl₂(g) + H* → SiH₂Cl* + HCl(g); face: (001)-2×1; cover of the other sites: H)", "what_changes": "the crystal", "here": "Ge, at a surface Ge atom"}, {"series": "exchange with a surface group, as the reaction changes (crystal: Ge; face: (001)-2×1; cover of the other sites: H; at a surface Ge atom)", "what_changes": "the reaction", "here": "SiH₂Cl₂(g) + H* → SiH₂Cl* + HCl(g)"}, {"series": "exchange with a surface group, as the face changes (reaction: SiH₂Cl₂(g) + H* → SiH₂Cl* + HCl(g); crystal: Ge; cover of the other sites: H; at a surface Ge atom)", "what_changes": "the face", "here": "(001)-2×1"}, {"series": "exchange with a surface group, as the site's atoms change (reaction: SiH₂Cl₂(g) + H* → SiH₂Cl* + HCl(g); crystal: Ge; face: (001)-2×1; cover of the other sites: H)", "what_changes": "the site's atoms", "here": "at a surface Ge atom"}], "method": {"slab": "The slab has 7 atomic layers, and was built at the bulk's r²SCAN+rVV10 lattice constants. Its lowest two layers are held, as is the underside's ending of H. The top's reconstruction and cover were chosen, and weren't tested against others. For this record DFT relaxed all but the 64 held atoms of the slab's 160 (Ge₁₁₂H₄₈), in a periodic cell of 16.00 by 16.00 Å at 90° (2.56 nm²) that is 27.5 Å high.", "dft": "Plane-wave PAW DFT in our DFT code, with a cutoff of 510 eV (around which the plane waves fade out), the single k-point (0.25, 0.25), Gaussian smearing of 0.02 eV and a dipole correction. Each gas is one molecule in a box, at the same cutoff. Structures were converged on r²SCAN+rVV10's own forces, to 0.03 eV/Å unless a doubt says otherwise, by our optimiser, in which a learned potential only chooses the next point. Each energy is then a single point with a search for lower electronic states, magnetic ones included. The values in HSE06-D3(BJ), rev-vdW-DF2, RPBE and ωB97M-V are such single points on r²SCAN+rVV10's structures, and not those methods' own minima or saddles. RPBE has no dispersion term, so can put a state that dispersion binds, as it does a large adsorbed molecule, far too high.", "search": "Paths were searched with the potential PET-MAD (PET-MAD-S 1.6, learned from r²SCAN without spin), with D3(BJ) added. From 2 choices of reacting atoms it relaxed 112 poses with the bonds half made, tried to climb from 16 of them to saddles, and drove the bonds from 10 other starts, and found 13 paths, repeats included. The choices were of these sorts: the two bonds swap partners; the molecule's Si atom gives one of its own H atoms to the leaving group, and takes the surface's. 4 of the lowest paths were then tried in DFT. The record gives one that runs downhill from the gas if there is one, and otherwise the lowest, preferring those without side reactions. Each saddle has a negative curvature in DFT, and was followed down on both sides. A lower path, or another reaction altogether, may exist. Any barrier between the gas and the path's start wasn't searched for in DFT.", "clusters": "A value “on a cluster” is the slab's in ωB97M-V, plus the named method's less ωB97M-V's on H12Cl2Ge4Si, which is cut from each structure around the reacting atoms, with H on its 8 cut bonds. A gas is its own cluster. Those runs are our DFT code's, all-electron and scalar-relativistic, with the functionals in x2c-TZVPPall with added diffuse functions, and with no counterpoise correction. CCSD(T) is on restricted Hartree–Fock orbitals, with a frozen core and frozen natural orbitals, in x2c-TZVPPall, and MP2 adds the step to x2c-QZVPPall with diffuse functions, without extrapolating. Whatever the cluster leaves out, such as most of a molecule's binding by dispersion, stays the hybrid's. As a test of the cut, the change from r²SCAN+rVV10 to ωB97M-V in the barrier differs by 0.04 eV between cluster and slab, or 2% of that value.", "zero_point_terms": "They are harmonic, from the vibrations of 11 atoms at and around the reacting bonds, with all the others held. Each is for r²SCAN+rVV10's own states, and needn't suit a method whose value is between others.", "warnings": "The optimiser's points go through the program's interface for dynamics, which can warn of a trajectory's energy whenever the search jumps to an unrelated structure. A real change of electronic state at a given structure shows against its single point, and is then listed as a doubt."}, "known_errors": ["This sort of step hasn't been checked against measurements. Where 17 of our saddles' energies from the gas were set against experiments, mostly for small molecules on silicon and metals, r²SCAN+rVV10 was off by 0.38 eV on average (70% of their mean size), and too low in 16. On the same structures the error was 0.30 eV (55%) in rev-vdW-DF2, 0.28 eV (51%) in RPBE.", "In 94 random steps of this kind, a second search with two to four times the tries found a path more than 0.1 eV lower, or one with no barrier, in 6, where barriers averaged 1.0 eV. Six slower ones hadn't ended, and neither search can find a mechanism that wasn't among its routes.", "On our structures, mostly of non-metals, VASP's single points repeated 133 of r²SCAN+rVV10's barriers to 0.008 eV on average (1% of their mean size), and 159 reaction energies to 0.012 eV (1%). A finer k-mesh moved such values by under 0.01 eV on average (under 1%), and by 0.17 eV at most.", "Energies are electronic ones, extrapolated to no smearing, with no zero-point, thermal or entropy terms and no spin–orbit coupling. They hold for this slab and coverage, and the slab's size wasn't varied for this case."], "reacting_bonds": {"site_and_mechanism": "the two bonds swap partners", "bonds_to_form": ["Si161–Ge11", "Cl162–H159"], "bonds_to_break": ["Si161–Cl162", "Ge11–H159"]}, "outcome": "One saddle was found on the path.", "values": [{"quantity": "barrier", "definition": "The energy of the saddle less that of the path's start.", "eV": {"r²SCAN+rVV10": 1.67, "CCSD(T) on a cluster": 1.97, "HSE06-D3(BJ)": 1.69, "rev-vdW-DF2": 1.53, "RPBE": 1.83, "ωB97M-V": 1.94}, "agreement": "The slab's 4 methods with dispersion span 0.41 eV, or 25% of r²SCAN+rVV10's value.", "zero_point_term_to_add_eV": {"r²SCAN+rVV10": -0.08}}, {"quantity": "saddle's energy from the gas", "definition": "The energy of the saddle less that of the reactants apart. It's negative where the saddle lies below the gas's level.", "eV": {"r²SCAN+rVV10": 1.38, "CCSD(T) on a cluster": 1.61, "HSE06-D3(BJ)": 1.25, "rev-vdW-DF2": 1.27, "RPBE": 2.1, "ωB97M-V": 1.57}, "agreement": "The slab's 4 methods with dispersion agree on the sign, and span 0.32 eV, or 23% of r²SCAN+rVV10's value. RPBE, without dispersion, has the same sign as r²SCAN+rVV10.", "zero_point_term_to_add_eV": {"r²SCAN+rVV10": -0.06}}, {"quantity": "reverse barrier", "definition": "The energy of the saddle less that of the path's end.", "eV": {"r²SCAN+rVV10": 1.1, "CCSD(T) on a cluster": 1.39, "HSE06-D3(BJ)": 1.19, "rev-vdW-DF2": 1.01, "RPBE": 1.14, "ωB97M-V": 1.33}, "agreement": "The slab's 4 methods with dispersion span 0.32 eV, or 29% of r²SCAN+rVV10's value.", "zero_point_term_to_add_eV": {"r²SCAN+rVV10": -0.06}}, {"quantity": "largest rise", "definition": "Each method's own largest rise from one state to a later one, between the reactants and the products, among the states that it calculated. In r²SCAN+rVV10 it's from the path's start to the saddle.", "eV": {"r²SCAN+rVV10": 1.67, "CCSD(T) on a cluster": 1.97, "HSE06-D3(BJ)": 1.69, "rev-vdW-DF2": 1.53, "RPBE": 2.1, "ωB97M-V": 1.94}, "agreement": "The slab's 4 methods with dispersion span 0.41 eV, or 25% of r²SCAN+rVV10's value.", "zero_point_term_to_add_eV": {"r²SCAN+rVV10": -0.08}}, {"quantity": "adsorption energy", "definition": "The energy of the path's start less that of the reactants apart. It's negative where the gas binds, before it reacts. Only places near the reacting sites were searched.", "eV": {"r²SCAN+rVV10": -0.29, "CCSD(T) on a cluster": -0.36, "HSE06-D3(BJ)": -0.44, "rev-vdW-DF2": -0.25, "RPBE": 0.27, "ωB97M-V": -0.37}, "agreement": "The slab's 4 methods with dispersion agree on the sign, and span 0.19 eV, or 66% of r²SCAN+rVV10's value. RPBE, without dispersion, has the opposite sign to r²SCAN+rVV10.", "zero_point_term_to_add_eV": {"r²SCAN+rVV10": 0.02}}, {"quantity": "reaction energy", "definition": "The energy of the products apart less that of the reactants apart. It's negative where the step releases energy. The surface after was relaxed from this path's end, and may not be in its lowest form.", "eV": {"r²SCAN+rVV10": 0.52, "CCSD(T) on a cluster": 0.45, "HSE06-D3(BJ)": 0.31, "rev-vdW-DF2": 0.45, "RPBE": 0.66, "ωB97M-V": 0.51}, "agreement": "The slab's 4 methods with dispersion agree on the sign, and span 0.21 eV, or 40% of r²SCAN+rVV10's value. RPBE, without dispersion, has the same sign as r²SCAN+rVV10.", "zero_point_term_to_add_eV": {"r²SCAN+rVV10": -0.05}}, {"quantity": "reaction energy before anything leaves", "definition": "The energy of the path's end less that of the reactants apart.", "eV": {"r²SCAN+rVV10": 0.28, "CCSD(T) on a cluster": 0.22, "HSE06-D3(BJ)": 0.06, "rev-vdW-DF2": 0.26, "RPBE": 0.96, "ωB97M-V": 0.24}, "agreement": "The slab's 4 methods with dispersion agree on the sign, and span 0.22 eV, or 79% of r²SCAN+rVV10's value. RPBE, without dispersion, has the same sign as r²SCAN+rVV10.", "zero_point_term_to_add_eV": {"r²SCAN+rVV10": 0.0}}, {"quantity": "desorption energy of what leaves", "definition": "The energy of the products apart less that of the path's end. It includes the surface's relaxation afterwards, and no barrier to it was searched for.", "eV": {"r²SCAN+rVV10": 0.24, "CCSD(T) on a cluster": 0.24, "HSE06-D3(BJ)": 0.25, "rev-vdW-DF2": 0.19, "RPBE": -0.3, "ωB97M-V": 0.27}, "agreement": "The slab's 4 methods with dispersion agree on the sign, and span 0.08 eV, or 33% of r²SCAN+rVV10's value. RPBE, without dispersion, has the opposite sign to r²SCAN+rVV10.", "zero_point_term_to_add_eV": {"r²SCAN+rVV10": -0.05}}], "rate_constants": {"about": "log₁₀ of rates in s⁻¹ over one saddle at one site, by harmonic transition-state theory. Each takes its method's energies, and r²SCAN+rVV10's quantum vibrations of the atoms that the zero-point terms cover, with those under 50 cm⁻¹ raised to that. The spread is that of the methods with dispersion. It isn't the whole error, since tunnelling, other paths, anharmonic motion and the other atoms' entropy are left out. None is given where a barrier is too low for the theory, or from a molecule that the method binds by under 3kT. They haven't been checked against measurements, and aren't rates of growth or etching.", "tables": [{"of": "From the gas over the saddle. It's for a free site and an ideal gas at 1 Torr, and holds while adsorbed molecules mostly desorb again. None is given where they would mostly fill the site.", "rates": [{"celsius": 300, "log10_per_second": {"r²SCAN+rVV10": -10.2, "CCSD(T) on a cluster": -12.1, "HSE06-D3(BJ)": -9.0, "rev-vdW-DF2": -9.2, "RPBE": -16.5, "ωB97M-V": -11.8}, "spread_in_decades": 3.1}, {"celsius": 400, "log10_per_second": {"r²SCAN+rVV10": -8.3, "CCSD(T) on a cluster": -10.0, "HSE06-D3(BJ)": -7.3, "rev-vdW-DF2": -7.4, "RPBE": -13.6, "ωB97M-V": -9.7}, "spread_in_decades": 2.7}, {"celsius": 500, "log10_per_second": {"r²SCAN+rVV10": -6.9, "CCSD(T) on a cluster": -8.3, "HSE06-D3(BJ)": -6.0, "rev-vdW-DF2": -6.1, "RPBE": -11.5, "ωB97M-V": -8.1}, "spread_in_decades": 2.3}]}, {"of": "From the path's start over the saddle. The molecule can desorb instead, so this doesn't rank gases by how readily they react.", "rates": [{"celsius": 300, "log10_per_second": {"r²SCAN+rVV10": -1.3, "CCSD(T) on a cluster": -3.9, "HSE06-D3(BJ)": -1.5, "rev-vdW-DF2": 0.0, "RPBE": null, "ωB97M-V": -3.6}, "spread_in_decades": 3.9}, {"celsius": 400, "log10_per_second": {"r²SCAN+rVV10": 0.8, "CCSD(T) on a cluster": -1.4, "HSE06-D3(BJ)": 0.7, "rev-vdW-DF2": 1.9, "RPBE": null, "ωB97M-V": -1.2}, "spread_in_decades": 3.3}, {"celsius": 500, "log10_per_second": {"r²SCAN+rVV10": 2.4, "CCSD(T) on a cluster": 0.5, "HSE06-D3(BJ)": 2.3, "rev-vdW-DF2": 3.3, "RPBE": null, "ωB97M-V": 0.7}, "spread_in_decades": 2.8}]}, {"of": "Backwards from the path's end over the saddle. The molecule can desorb instead, so this doesn't rank gases by how readily they react.", "rates": [{"celsius": 300, "log10_per_second": {"r²SCAN+rVV10": 3.2, "CCSD(T) on a cluster": 0.6, "HSE06-D3(BJ)": 2.4, "rev-vdW-DF2": null, "RPBE": null, "ωB97M-V": 1.2}}, {"celsius": 400, "log10_per_second": {"r²SCAN+rVV10": 4.6, "CCSD(T) on a cluster": 2.4, "HSE06-D3(BJ)": 3.9, "rev-vdW-DF2": null, "RPBE": null, "ωB97M-V": 2.8}}, {"celsius": 500, "log10_per_second": {"r²SCAN+rVV10": null, "CCSD(T) on a cluster": null, "HSE06-D3(BJ)": 5.0, "rev-vdW-DF2": null, "RPBE": null, "ωB97M-V": 4.1}}]}]}, "states": {"about": "All of these are r²SCAN+rVV10's, unless a key names another method. An atom's number is its place in the cell, and a bonded neighbour is any atom within about 1.3 times the sum of the covalent radii, which at a saddle can be a mere contact. Energies count from the surface before the step, with any arriving gas far away. An imaginary wavenumber is from DFT's curvature along a direction that the optimiser's model gave, so its size is a lower limit. Stiff vibrations are the harmonic ones above 1300 cm⁻¹, of the atoms around the reacting bonds alone. Bader's charges are left out where their basins were doubtful, and on a slab with covalent bonds between like atoms, where their signs can mislead. Löwdin's are on another scale, and are too positive by the electrons that their orbitals miss, as their mean shows. A slab's gap and edges are those of the whole thin slab at its k-points, surface states and underside included, so they aren't the material's own. Those points omit Γ, so they can overstate even the slab's gap, and serve only to compare states. Where a molecule has no bound empty level, its LUMO is a state of its box. The dipole is the whole cell's, and is positive where its positive end is on top.", "in_order": [{"state": "the surface before the step", "is": "a minimum", "lengths_Å": {"Ge11–H159": 1.54}, "stiff_vibrations_per_cm": [2048, 2054], "bonded_neighbours_Å": {"Ge11": "H159 1.54, Ge23 2.45, Ge27 2.45, Ge12 2.50", "H159": "Ge11 1.54"}, "loewdin_charges_e": {"Ge11": 0.1, "H159": -0.02, "mean of all atoms": 0.03}, "gap_eV": {"r²SCAN+rVV10": 1.78, "HSE06-D3(BJ)": 2.17}, "band_edges_from_the_vacuum_eV": {"r²SCAN+rVV10": {"highest_filled": -5.12, "lowest_empty": -3.34}, "HSE06-D3(BJ)": {"highest_filled": -5.29, "lowest_empty": -3.12}}, "dipole_e_Å": 0.2}, {"state": "the arriving gas", "is": "a molecule of SiH₂Cl₂", "lengths_Å": {"Si161–Cl162": 2.04}, "stiff_vibrations_per_cm": [2268, 2280], "bonded_neighbours_Å": {"Si161": "H164 1.47, H165 1.47, Cl162 2.04, Cl163 2.04", "Cl162": "Si161 2.04"}, "loewdin_charges_e": {"Si161": 0.97, "Cl162": -0.24, "mean of all atoms": 0.07}, "homo_lumo_gap_eV": {"r²SCAN+rVV10": 7.38, "HSE06-D3(BJ)": 8.03}}, {"state": "the path's start", "is": "a minimum", "energy_eV": -0.29, "lengths_Å": {"Si161–Ge11": 4.1, "Cl162–H159": 2.97, "Si161–Cl162": 2.05, "Ge11–H159": 1.53}, "stiff_vibrations_per_cm": [2053, 2095, 2246, 2279], "bonded_neighbours_Å": {"Ge11": "H159 1.53, Ge23 2.45, Ge27 2.45, Ge12 2.49", "H159": "Ge11 1.53", "Si161": "H165 1.47, H164 1.48, Cl163 2.04, Cl162 2.05", "Cl162": "Si161 2.05"}, "loewdin_charges_e": {"Ge11": 0.1, "H159": -0.04, "Si161": 0.93, "Cl162": -0.24, "mean of all atoms": 0.03}, "gap_eV": {"r²SCAN+rVV10": 1.78, "HSE06-D3(BJ)": 2.17}, "dipole_e_Å": 0.1}, {"state": "the saddle", "is": "a saddle", "energy_eV": 1.38, "lengths_Å": {"Si161–Ge11": 2.74, "Cl162–H159": 1.86, "Si161–Cl162": 2.75, "Ge11–H159": 1.8}, "angles_deg": {"Cl162–Si161–Ge11": 80, "H159–Ge11–Si161": 36, "Si161–Cl162–H159": 36, "Ge11–H159–Cl162": 148}, "imaginary_wavenumber_per_cm": 536, "stiff_vibrations_per_cm": [1489, 2077, 2276, 2313], "bonded_neighbours_Å": {"Ge11": "H159 1.80, Ge23 2.45, Ge27 2.46, Ge12 2.50, Si161 2.74", "H159": "Si161 1.65, Ge11 1.80", "Si161": "H165 1.47, H164 1.47, H159 1.65, Cl163 2.10, Ge11 2.74", "Cl162": "none"}, "loewdin_charges_e": {"Ge11": 0.11, "H159": 0.07, "Si161": 0.8, "Cl162": -0.48, "mean of all atoms": 0.03}, "gap_eV": {"r²SCAN+rVV10": 1.77, "HSE06-D3(BJ)": 2.17}, "dipole_e_Å": 0.01}, {"state": "the path's end", "is": "a minimum", "energy_eV": 0.28, "lengths_Å": {"Si161–Ge11": 2.38, "Cl162–H159": 1.3, "Si161–Cl162": 3.32, "Ge11–H159": 3.88}, "stiff_vibrations_per_cm": [2061, 2218, 2237, 2690], "bonded_neighbours_Å": {"Ge11": "Si161 2.38, Ge23 2.46, Ge27 2.46, Ge12 2.50", "H159": "Cl162 1.30", "Si161": "H164 1.48, H165 1.48, Cl163 2.08, Ge11 2.38", "Cl162": "H159 1.30"}, "loewdin_charges_e": {"Ge11": -0.04, "H159": 0.25, "Si161": 0.65, "Cl162": -0.16, "mean of all atoms": 0.03}, "gap_eV": {"r²SCAN+rVV10": 1.78, "HSE06-D3(BJ)": 2.17}, "dipole_e_Å": 0.07}, {"state": "the surface after the step", "is": "a minimum", "lengths_Å": {"Si161–Ge11": 2.37}, "stiff_vibrations_per_cm": [2053, 2201, 2216], "bonded_neighbours_Å": {"Ge11": "Si161 2.37, Ge23 2.45, Ge27 2.45, Ge12 2.50", "Si161": "H165 1.48, H164 1.48, Cl163 2.07, Ge11 2.37"}, "loewdin_charges_e": {"Ge11": -0.05, "Si161": 0.66, "mean of all atoms": 0.03}, "gap_eV": {"r²SCAN+rVV10": 1.78, "HSE06-D3(BJ)": 2.17}, "band_edges_from_the_vacuum_eV": {"r²SCAN+rVV10": {"highest_filled": -5.2, "lowest_empty": -3.42}, "HSE06-D3(BJ)": {"highest_filled": -5.38, "lowest_empty": -3.21}}, "dipole_e_Å": 0.07}, {"state": "the leaving gas", "is": "a molecule of HCl", "lengths_Å": {"Cl162–H159": 1.28}, "stiff_vibrations_per_cm": [2973], "bonded_neighbours_Å": {"H159": "Cl162 1.28", "Cl162": "H159 1.28"}, "loewdin_charges_e": {"H159": 0.28, "Cl162": -0.19, "mean of all atoms": 0.05}, "homo_lumo_gap_eV": {"r²SCAN+rVV10": 7.77, "HSE06-D3(BJ)": 8.29}}]}, "structures": {"about": "Positions in Å of the reacting groups and the atoms that hold them, with the vacuum along +z. The slab is periodic in its plane, so two bonded atoms may be printed a cell apart. The minima and saddles are r²SCAN+rVV10's.", "the path's start": "Ge11 8.80 8.00 15.32; Ge12 11.28 8.00 15.31; Ge23 8.12 6.00 14.08; Ge27 8.12 10.00 14.08; H159 8.34 8.01 16.78; Si161 5.92 8.57 18.19; Cl162 6.02 6.55 17.92; Cl163 7.49 9.19 19.34; H164 6.01 9.24 16.88; H165 4.68 8.89 18.91", "the saddle": "Ge11 8.84 7.98 15.20; Ge12 11.33 7.97 15.32; Ge23 8.11 5.95 14.04; Ge27 8.09 10.04 14.08; H159 7.74 7.34 16.48; Si161 7.92 8.37 17.76; Cl162 6.17 6.44 16.89; Cl163 9.52 9.68 18.08; H164 6.73 9.22 17.68; H165 8.07 7.39 18.84", "the path's end": "Ge11 8.78 8.01 15.37; Ge12 11.28 8.00 15.32; Ge23 8.12 6.01 14.09; Ge27 8.13 10.00 14.08; H159 6.91 5.06 17.08; Si161 8.28 8.30 17.68; Cl162 5.98 5.95 17.21; Cl163 9.61 9.75 18.33; H164 6.92 8.82 17.95; H165 8.55 7.09 18.50"}, "run_times": ["relaxations with the learned potential PET-MAD and D3(BJ) (160 atoms): 31 s on 8 vCPUs (AMD EPYC).", "search for the step's paths with the learned potential PET-MAD and D3(BJ) (165 atoms): 4,126 s on 16 vCPUs (Intel Xeon).", "r²SCAN+rVV10 relaxation in our DFT code, with the learned potential PET-MAD choosing the steps, 5 runs (160 to 165 atoms): 102 to 318 s each on 16 vCPUs (AMD EPYC).", "r²SCAN+rVV10 single point in our DFT code, with a search for lower electronic states, 8 runs (160 to 165 atoms): 221 to 527 s each on 16 vCPUs (AMD EPYC, Intel Xeon).", "r²SCAN+rVV10 relaxation of a molecule in our DFT code, with the learned potential PET-MAD choosing the steps, 2 runs (2 to 5 atoms): 14 to 17 s each on 8 vCPUs (AMD EPYC).", "r²SCAN+rVV10 single point of a molecule in our DFT code, with a search for lower electronic states, 2 runs (2 to 5 atoms): 14 to 21 s each on 8 vCPUs (AMD EPYC).", "r²SCAN+rVV10 search for saddles and their ends in our DFT code, with the learned potential PET-MAD choosing the steps (165 atoms): 3,081 s on 16 vCPUs (AMD EPYC).", "rev-vdW-DF2 single point of a molecule in our DFT code, with a search for lower electronic states, 2 runs (2 to 5 atoms): 11 to 38 s each on 8 vCPUs (AMD EPYC, Intel Xeon).", "RPBE single point of a molecule in our DFT code, with a search for lower electronic states, 2 runs (2 to 5 atoms): 7 s each on 8 vCPUs (AMD EPYC).", "HSE06-D3(BJ) single point of a molecule in our DFT code, with a search for lower electronic states, 2 runs (2 to 5 atoms): 14 to 16 s each on 8 vCPUs (AMD EPYC).", "ωB97M-V single point of a molecule in our DFT code, with a search for lower electronic states, 2 runs (2 to 5 atoms): 42 to 102 s each on 8 vCPUs (AMD EPYC, Intel Xeon).", "rev-vdW-DF2 single point in our DFT code, with a search for lower electronic states (160 atoms): 142 s on 16 vCPUs (AMD EPYC).", "RPBE single point in our DFT code, with a search for lower electronic states (160 atoms): 141 s on 16 vCPUs (AMD EPYC).", "HSE06-D3(BJ) single point in our DFT code, with a search for lower electronic states (160 atoms): 40 s on one H200.", "ωB97M-V single point in our DFT code, with a search for lower electronic states (160 atoms): 113 s on one H200.", "rev-vdW-DF2 single points on 4 structures in our DFT code, with a search for lower electronic states (165 atoms): 567 s on 16 vCPUs (AMD EPYC).", "RPBE single points on 4 structures in our DFT code, with a search for lower electronic states (165 atoms): 827 s on 16 vCPUs (AMD EPYC).", "HSE06-D3(BJ) single points on 4 structures in our DFT code, with a search for lower electronic states (165 atoms): 147 s on one H200.", "ωB97M-V single points on 4 structures in our DFT code, with a search for lower electronic states (165 atoms): 479 s on one H200.", "r²SCAN+rVV10 force constants by finite differences in our DFT code, 5 runs (160 to 165 atoms): 910 to 5,727 s each on 16 vCPUs (AMD EPYC, Intel Xeon).", "r²SCAN+rVV10 force constants by finite differences in our DFT code, 2 runs (2 to 5 atoms): 31 to 58 s each on 8 vCPUs (AMD EPYC).", "single points of a molecule or a capped cluster in HSE06-D3(BJ), ωB97M-V, r²SCAN+rVV10, in a triple-zeta basis, in our DFT code, 7 runs (2 to 19 atoms): 3 to 252 s each on 8 vCPUs (AMD EPYC, Intel Xeon).", "CCSD(T) of a molecule or a capped cluster in a triple-zeta basis, with MP2 in a quadruple-zeta one, in our DFT code, 2 runs (14 to 17 atoms): 45 to 96 s each on 16 vCPUs (AMD EPYC).", "CCSD(T) of a molecule or a capped cluster in a triple-zeta basis, with MP2 in a quadruple-zeta one, in our DFT code, 2 runs (2 to 5 atoms): 5 to 14 s each on 8 vCPUs (AMD EPYC, Intel Xeon).", "CCSD(T) of a molecule or a capped cluster in a triple-zeta basis, with MP2 in a quadruple-zeta one, in our DFT code, 3 runs (19 atoms): 43 to 73 s each on 32 vCPUs (AMD EPYC)."]}